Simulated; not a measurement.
{"formula": "Fe5As", "space_group": "C2/m", "property": "magnetocrystalline anisotropy and orbital moments", "method": {"name": "r²SCAN with spin–orbit coupling, in the projected form, by second variation, summed by tetrahedra, without the spins' canting", "program": "dft", "known_error": "On 20 ferromagnetic metals in our tests, given their measured structures and orders, it had the measured easy direction for 16 and the anisotropy constant within a factor of two for 10, but another order can reverse its sign. r²SCAN has no unique form for spins that can tilt. On 60 random magnets with small cells, in the DFT code but with smearing, older PAW data and coarser k-meshes, the spin–orbit part in its multicollinear form, which we trust less, differed from the projected form's by a median of 21%, and had the other sign for 6."}, "notes": ["Spin–orbit coupling is added to the collinear state by second variation. In r²SCAN the spin moments within atomic spheres are Fe1 2.89, Fe2 2.79, Fe3 2.77, As −0.03 μB.", "The anisotropy is for 0 K, and includes the dipolar energy. We haven't tested the orbital moments against measurements.", "An element's sites are numbered as they come in the structure.", "The remaining notes are on the crystal's structure and ground state.", "r²SCAN puts the magnetic metals Cr, Fe and Co too low in energy beside many of their compounds, so one that has been made can seem unstable, most of all where that element is among its competing phases.", "r²SCAN can give a metal moments that are too large, or that the real one lacks, and can choose the wrong order."], "caution": "Some of these results are doubtful; see the notes after them.", "values": {"anisotropy_constant_MJ_per_m3": 0.026, "anisotropy_energy_meV_per_magnetic_atom": 0.0024, "easy_axis": "[−0.21 0 1]", "hard_axis": "[1 0 0.88]", "direction_is_clear_of_the_k_point_error": false, "spin_magnetisation_T": 2.12, "orbital_moments_μB": {"spins along [−0.21 0 1]": {"Fe1": 0.059, "Fe2": 0.067, "Fe3": 0.062, "As": 0.003}, "spins along b": {"Fe1": 0.058, "Fe2": 0.069, "Fe3": 0.066, "As": 0.002}}}, "structure": {"cell": {"a": 8.74, "b": 3.092, "c": 5.777, "beta": 108.7}, "sites": [["Fe", "2a", 0, 0, 0], ["Fe", "4i", 0.3338, 0, 0.163], ["Fe", "4i", 0.3272, 0, 0.6706], ["As", "2c", 0, 0, 0.5]], "relaxed_in": "r²SCAN", "starting_structure": "a calculated one from the Alexandria database"}, "ground_state": {"method": "r²SCAN", "program": "dft", "energy_above_hull_meV_per_atom": 47, "magnetic_order": "ferromagnetic"}, "notes_on_the_results": {"notes": ["The easiest direction comes out as [−0.21 0 1]. Spins along b cost 0.0024 meV per magnetic atom more, and along [1 0 0.88], the hardest, 0.0696. The barrier between the first two is K = 0.026 MJ/m³, to within about 0.029 from the k-points and how they are summed. K is too near its error, so which direction is easier isn't settled.", "In meV per magnetic atom, the energy along b less that along [−0.21 0 1] is made of +0.0047 from spin–orbit coupling in second variation with smearing, +0.0053 from removing the smearing and −0.0077 from the dipolar fields between the atoms (without a sample's shape). Half the change in each element's spin–orbit energy is Fe −0.0097, As +0.0134. That splits what two elements cause together equally between them, and would add up to the first part if second order were exact. The shares leave out what removing the smearing adds, so they are at best a rough guide to which element causes the anisotropy.", "Orbital moments are means over a site's atoms, projected on orthogonalised (Löwdin) atomic orbitals, in second variation, and positive where parallel to the atom's spin.", "The anisotropy field 2|K|/M would be 0.0302 T and the hardness 0.08, but no field, magnetic hardness or energy product is given as a value, since K's sign isn't settled.", "The dipolar part is summed over the spin density of the run without spin–orbit coupling. It leaves out each atom's field on itself, taking an atom to be all the points that lie nearest to it. With touching spheres as the atoms, it would be −0.0074 meV per magnetic atom, in place of −0.0077.", "In its projected form, r²SCAN sees the spin density only along the direction that is being tested, so a tilt of the spins away from that direction has no exchange field. Symmetry lets the spins cant when they lie along some of these directions. The projected form leaves out the energy of that canting, which can exceed the whole anisotropy, and reverse its sign.", "The finest k-mesh has 4,608 points. The directions' energies are summed on it by tetrahedra, which have no smearing but converge more slowly with the k-mesh. The density, the spin and orbital moments and the elements' shares have a Gaussian smearing of 0.1 eV. The PAW data and the cutoff, of 561 eV, are the defaults of the DFT code."]}, "run_times": {"this_property": ["r²SCAN single point (6 atoms, 576 k-points, spin-polarised): 25 s on 4 vCPUs (Intel Xeon).", "NumPy and SciPy, dipolar sum over the spin density: 3 s on 4 vCPUs (Intel Xeon).", "r²SCAN single point with force-theorem magnetic anisotropy, continued from the converged state (6 atoms, 576 k-points, 4,608-point k-mesh for the non-self-consistent bands, spin-polarised): 3.8 min on 4 vCPUs (Intel Xeon).", "Together these used 17 vCPU-minutes."]}}